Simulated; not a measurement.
{"formula": "HfZrNbAu", "space_group": "P4mm", "property": "Mössbauer parameters", "of": {"nucleus": "197Au"}, "method": {"name": "r²SCAN", "program": "dft", "known_error": "Those of linear gold(I) were 11 to 38% too small, and those of square-planar gold(III) up to 1.9 mm/s off, most of all where the measured one is near zero."}, "notes": ["Spin–orbit coupling is left out, which can move the gradients at and beside Hf and Au. In our tests it moved some heavy elements' by next to nothing, and Bi's in Bi₂Se₃ by over half.", "The line was fitted to shifts from −1.47 to +2.45 mm/s, so one outside that range may be further off."], "values": {"sites": {"Au": {"isomer_shift_mm_per_s": null, "quadrupole_splitting_mm_per_s": -2.94, "Vzz_1e21_V_per_m2": -27.7, "asymmetry": 0, "Vzz_axis": "along c"}}}, "structure": {"cell": {"a": 3.429, "c": 6.712}, "sites": [["Hf", "1a", 0, 0, 0], ["Zr", "1a", 0, 0, 0.4883], ["Nb", "1b", 0.5, 0.5, 0.2426], ["Au", "1b", 0.5, 0.5, 0.7484]], "relaxed_in": "r²SCAN", "starting_structure": "a calculated one from the Alexandria database"}, "ground_state": {"method": "r²SCAN", "program": "dft", "energy_above_hull_meV_per_atom": 54, "magnetic_order": "none"}, "notes_on_the_results": {"notes": ["The parameters are for atoms at rest. Velocities are for the γ ray of 77.3 keV. The splitting has the sign of eQVzz, for the ground level's tabulated quadrupole moment Q of +547 mb (Stone, IAEA, INDC(NDS)-0833, 2021).", "At Au the isomer shift comes out as +5.72 mm/s.", "By Löwdin's projections in the DFT code, Au's d orbitals hold 9.52 electrons, and dxy + dx²−y² − (dxz + dyz)/2 − dz² is +0.03, with z along the axis of Vzz. These counts move charge from anions to cations, so they compare only between sites with like neighbours, and to about 0.03 electron. A positive imbalance makes Vzz more positive, but uneven p orbitals, which aren't counted, often outweigh it.", "The isomer shift is against a source in Pt, from the density at the nucleus by a straight line that is fitted to the measured shifts of 12 sites. It misses those by nearly a fifth of their range, so the shift isn't given as a value."]}, "run_times": {"this_property": ["r²SCAN single point with electric field gradients (4 atoms, 12,672 k-points): 4.2 min on 4 vCPUs (Intel Xeon).", "r²SCAN single point with electric field gradients on a coarser k-mesh as a check (4 atoms, 5,054 k-points): 1.7 min on 4 vCPUs (Intel Xeon).", "r²SCAN single point (4 atoms, 2,700 k-points): 26 s on 4 vCPUs (AMD EPYC).", "Together these used 25 vCPU-minutes."]}}